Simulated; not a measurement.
{"material": "amorphous SiO₂/largely crystalline HfO₂ with an oxide layer of 75% B and 25% P", "family": "dipole layers between amorphous silica and largely crystalline hafnia", "design": {"dopant": "P", "codopant": "B", "share": 75}, "added_cations_1e14_per_cm2": {"B": 5.44, "P": 1.81}, "method": "Learned potentials made this structure. NEP89 quenched the two films, and PET-MAD relaxed them, and then, with every mass set to 25 u, melted the middle of the stack at 5000 K, held it at 3200 K for 4.5 ps, cooled it to 1400 K in 9 ps and then to 100 K, and relaxed it. r²SCAN at 500 eV (PAW, Γ point, dipole correction) then relaxed it for up to 12 steps, towards 0.12 eV/Å. Atoms tagged 0 stayed where the potentials put them, and those tagged 2 moved as one body. The undoped stacks' and crystalline oxides' values were calculated beforehand in the DFT code, with the same PAW files. A threshold shift is the vacuum step of a blank, which is the same stack with a layer of HfO₂, less this stack's. In trials with P alone, no chain of bonds joined the silica to the hafnia in 3 of 16 cells. The shift of such a cell is that of two separate faces with the oxide between them, and not of a bonded gate stack.", "check_against_measurements": "This method missed its check: for six elements, differences between mean shifts were 0.32 V off, where 0.25 was allowed and predicting no change gives 0.44. That supports a large change's direction, and not its size. The other quantities are unchecked. No measured shift was compared for B. No measured shift was compared for P.", "limits": "There is no silicon channel, gate metal or fixed charge, and the layer was put at the interface by hand. The potentials have no explicit long-range electrostatics. PET-MAD's energies favour large dipoles more than r²SCAN's do, so it probably exaggerates differences between layers. The slab's free faces can set its gap. The melt's height is fixed by an assumed volume for each oxide, which the added thickness mostly repeats.", "note": "This is one small glass. Its step scatters from glass to glass by 0.6 to 1.2 V, depending on the layer, so only the mean of many is a prediction. A state's shares are as the DFT code divides it among the atoms, and another division would give other shares.", "zero_of_the_shifts": "The blank only adds HfO₂ to HfO₂, which should shift nothing, yet its vacuum step lies 0.26 ± 0.05 V from that of the stack with no layer, for an unknown cause. So the zero of these shifts is unsure by about that much, and those from the blank were mostly more negative than the measured ones.", "threshold_shift_of_all_cells_V": {"mean": -0.31, "standard_error": 0.099, "cells": 124, "mean_from_the_stack_with_no_layer": -0.061}, "r2SCAN": {"vacuum_step_hafnia_less_silica_eV": -0.945, "slab_gap_eV": 4.032, "highest_filled_state_shares": {"O": 0.94, "Si": 0.0, "Hf": 0.06, "B": 0.0, "P": 0.0}, "lowest_empty_state_shares": {"O": 0.39, "Si": 0.0, "Hf": 0.6, "B": 0.0, "P": 0.0}, "threshold_shift_V": -0.678, "largest_force_left_eV_per_angstrom": 0.112, "dopants": {"B": {"effective_coordination_number": 2.94, "oxygen_bond_angstrom": 1.369, "share_of_its_oxygens_on_Si": 0.27, "share_of_its_oxygens_on_Hf": 0.47}, "P": {"effective_coordination_number": 3.97, "oxygen_bond_angstrom": 1.541, "share_of_its_oxygens_on_Si": 0.0, "share_of_its_oxygens_on_Hf": 0.75}}, "Si_O_Si_bridges": 46, "oxygens_on_one_Si": 4, "O_O_bonds": 0}, "structure_from_the_learned_potentials": {"cell_angstrom": [10.5, 10.5, 29.0], "elements": "O Si O Si O O O Si Si Si Si O O O O O O O Si O O O O O O O O Si Si O O O Si Si Si Si O O O O O Si O Si Si O O Si O O O Si Si Si O O Si O O O O O O O O O O Si Si O O Si O O O O Hf O Hf O Hf O O O O O O O Hf O O O O Hf O Hf Hf Hf Hf Hf O O O O O O O O Hf Hf O O O O O O O O Hf Hf O O Hf O Hf O O Hf O Hf O Hf O O Hf O Hf O Hf Hf O Hf O O O O O O B B O B O O O P O P O O B O B B O O", "tags": "1110001101110111100011001101110100101100111100011110000000010000010000011221121111111212211212212211222212111121112221121222222221121121221211221111111111111111111111", "positions_angstrom": [[7.818, 5.237, 12.867], [3.535, 1.678, 12.084], [6.582, 2.379, 10.019], [8.991, 2.382, 6.356], [5.299, 9.043, 7.255], [9.316, 6.219, 5.27], [2.522, 0.511, 12.643], [8.916, 0.721, 11.481], [4.609, 7.704, 7.838], [0.568, 5.088, 10.242], [6.361, 2.207, 11.633], [1.749, 10.367, 10.256], [9.418, 9.768, 7.617], [10.46, 1.016, 11.927], [7.746, 5.368, 10.273], [1.979, 7.349, 15.61], [4.101, 5.247, 9.732], [3.86, 3.095, 8.143], [1.38, 1.75, 6.715], [6.755, 5.609, 5.262], [1.386, 0.74, 18.495], [4.759, 7.701, 9.454], [10.026, 8.776, 5.269], [5.055, 3.831, 6.003], [5.926, 3.633, 12.235], [8.785, 1.012, 9.884], [8.08, 2.36, 7.71], [4.489, 6.579, 10.593], [8.767, 5.52, 11.602], [9.269, 7.052, 11.807], [10.437, 7.407, 7.468], [7.758, 1.594, 12.224], [5.292, 5.45, 5.936], [2.692, 6.386, 6.287], [2.651, 0.908, 9.41], [8.342, 5.941, 8.896], [5.695, 6.225, 11.602], [9.98, 5.676, 9.217], [0.071, 2.704, 6.628], [8.96, 0.892, 5.651], [1.74, 4.191, 9.566], [1.235, 10.485, 11.794], [10.04, 4.502, 11.417], [9.813, 8.509, 11.451], [9.948, 10.167, 6.119], [8.339, 5.241, 7.455], [8.464, 3.611, 5.437], [7.536, 1.529, 8.993], [8.668, 9.628, 11.753], [0.666, 9.019, 12.241], [5.104, 1.25, 12.05], [4.161, 2.634, 6.621], [5.199, 0.071, 7.77], [8.218, 5.172, 5.836], [0.951, 0.298, 6.117], [2.693, 2.35, 5.949], [10.4, 7.28, 5.837], [2.547, 5.174, 7.38], [3.906, 0.121, 8.748], [10.252, 8.63, 9.895], [8.208, 7.57, 8.736], [5.4, 6.366, 7.303], [3.919, 6.022, 5.253], [6.625, 0.3, 8.478], [1.715, 1.569, 8.278], [3.139, 1.985, 10.539], [4.995, 1.237, 6.644], [9.597, 8.398, 8.467], [3.162, 4.442, 8.708], [3.12, 7.67, 7.181], [1.366, 6.71, 5.435], [6.21, 5.143, 12.693], [6.051, 4.426, 18.116], [1.868, 9.696, 23.743], [1.869, 6.198, 23.747], [4.394, 2.191, 14.904], [6.442, 0.782, 19.391], [1.866, 2.695, 23.744], [0.838, 6.845, 17.448], [8.257, 10.159, 19.186], [3.01, 0.857, 19.872], [2.978, 3.069, 19.68], [5.023, 9.733, 15.826], [4.969, 6.474, 16.209], [5.609, 2.59, 20.163], [4.273, 4.448, 21.734], [0.112, 9.811, 20.191], [9.522, 4.454, 21.733], [3.018, 7.947, 23.319], [5.442, 6.203, 20.017], [2.568, 7.69, 18.027], [9.526, 7.946, 21.734], [3.036, 5.695, 19.707], [3.015, 0.946, 23.316], [6.794, 0.949, 21.93], [4.629, 4.296, 19.656], [0.432, 9.696, 22.214], [5.683, 6.198, 22.218], [3.82, 7.749, 19.682], [9.235, 8.397, 19.523], [9.519, 0.952, 21.731], [1.548, 4.448, 21.929], [9.559, 9.7, 23.682], [9.557, 2.7, 23.684], [7.763, 7.219, 19.151], [9.561, 6.198, 23.689], [0.368, 2.748, 20.098], [0.658, 2.916, 16.004], [3.815, 8.291, 16.455], [1.444, 4.431, 19.563], [6.798, 4.449, 21.928], [8.87, 4.821, 17.993], [0.44, 6.199, 19.463], [5.711, 9.674, 20.212], [4.269, 0.947, 21.734], [7.12, 6.197, 23.747], [4.31, 9.699, 23.691], [5.062, 8.042, 18.109], [7.698, 3.103, 17.685], [8.264, 0.948, 23.315], [2.909, 9.467, 20.095], [4.31, 6.195, 23.687], [8.269, 7.947, 23.318], [1.553, 7.947, 21.928], [3.015, 4.445, 23.318], [7.116, 2.7, 23.745], [6.8, 7.946, 21.93], [5.679, 2.699, 22.217], [7.119, 9.696, 23.744], [9.816, 1.065, 19.474], [1.767, 4.604, 17.438], [5.681, 9.697, 22.218], [2.763, 10.161, 16.795], [8.255, 3.991, 15.835], [0.43, 2.698, 22.214], [0.659, 0.577, 16.264], [8.267, 4.448, 23.317], [1.544, 0.947, 21.927], [4.58, 0.983, 16.524], [0.432, 6.199, 22.218], [8.077, 2.201, 19.442], [6.412, 6.492, 18.018], [4.275, 7.953, 21.736], [4.306, 2.697, 23.686], [7.713, 6.393, 16.421], [2.942, 2.423, 17.03], [9.527, 1.876, 17.417], [6.445, 1.532, 17.318], [0.047, 1.762, 16.549], [2.158, 6.702, 11.972], [3.382, 7.158, 11.613], [2.473, 7.036, 14.382], [4.462, 0.782, 18.578], [3.888, 7.227, 14.332], [1.775, 6.646, 13.296], [8.783, 5.291, 16.493], [10.162, 8.296, 17.79], [2.06, 3.464, 16.416], [3.238, 3.007, 13.0], [2.743, 3.982, 15.11], [4.836, 6.312, 14.878], [10.144, 5.815, 16.054], [1.615, 0.26, 17.215], [3.531, 3.027, 14.329], [1.33, 6.308, 10.983], [5.484, 5.408, 14.117]]}, "structure_after_r2SCAN": {"cell_angstrom": [10.5, 10.5, 29.0], "elements": "O Si O Si O O O Si Si Si Si O O O O O O O Si O O O O O O O O Si Si O O O Si Si Si Si O O O O O Si O Si Si O O Si O O O Si Si Si O O Si O O O O O O O O O O Si Si O O Si O O O O Hf O Hf O Hf O O O O O O O Hf O O O O Hf O Hf Hf Hf Hf Hf O O O O O O O O Hf Hf O O O O O O O O Hf Hf O O Hf O Hf O O Hf O Hf O Hf O O Hf O Hf O Hf Hf O Hf O O O O O O B B O B O O O P O P O O B O B B O O", "tags": "1110001101110111100011001101110100101100111100011110000000010000010000011221121111111212211212212211222212111121112221121222222221121121221211221111111111111111111111", "positions_angstrom": [[7.809, 5.212, 12.853], [3.568, 1.627, 12.06], [6.615, 2.373, 10.0], [8.991, 2.382, 6.356], [5.299, 9.043, 7.255], [9.316, 6.219, 5.27], [2.56, 0.453, 12.616], [8.941, 0.695, 11.463], [4.609, 7.704, 7.838], [0.563, 5.074, 10.224], [6.386, 2.17, 11.603], [1.759, 10.334, 10.236], [9.418, 9.768, 7.617], [10.487, 0.981, 11.9], [7.743, 5.37, 10.27], [1.929, 7.155, 15.592], [4.096, 5.248, 9.729], [3.86, 3.095, 8.143], [1.38, 1.75, 6.715], [6.755, 5.609, 5.262], [1.346, 0.5, 18.443], [4.766, 7.694, 9.453], [10.026, 8.776, 5.269], [5.055, 3.831, 6.003], [5.939, 3.589, 12.189], [8.804, 0.983, 9.866], [8.08, 2.36, 7.71], [4.478, 6.578, 10.596], [8.766, 5.507, 11.599], [9.267, 7.037, 11.807], [10.437, 7.407, 7.468], [7.785, 1.571, 12.2], [5.292, 5.45, 5.936], [2.692, 6.386, 6.287], [2.646, 0.897, 9.405], [8.342, 5.941, 8.896], [5.664, 6.186, 11.613], [9.975, 5.668, 9.204], [0.071, 2.704, 6.628], [8.96, 0.892, 5.651], [1.733, 4.174, 9.547], [1.26, 10.446, 11.778], [10.039, 4.493, 11.402], [9.824, 8.488, 11.452], [9.948, 10.167, 6.119], [8.339, 5.241, 7.455], [8.464, 3.611, 5.437], [7.554, 1.515, 8.984], [8.682, 9.61, 11.746], [0.686, 8.983, 12.228], [5.135, 1.195, 11.981], [4.161, 2.634, 6.621], [5.199, 0.071, 7.77], [8.218, 5.172, 5.836], [0.951, 0.298, 6.117], [2.693, 2.35, 5.949], [10.4, 7.28, 5.837], [2.547, 5.174, 7.38], [3.906, 0.121, 8.748], [10.253, 8.618, 9.892], [8.208, 7.57, 8.736], [5.4, 6.366, 7.303], [3.919, 6.022, 5.253], [6.625, 0.3, 8.478], [1.715, 1.569, 8.278], [3.13, 1.97, 10.534], [4.995, 1.237, 6.644], [9.597, 8.398, 8.467], [3.162, 4.442, 8.708], [3.12, 7.67, 7.181], [1.366, 6.71, 5.435], [6.204, 5.089, 12.676], [6.013, 4.178, 18.073], [1.863, 9.449, 23.716], [1.864, 5.951, 23.72], [4.378, 2.01, 14.887], [6.415, 0.542, 19.351], [1.861, 2.449, 23.717], [0.806, 6.63, 17.429], [8.243, 9.92, 19.163], [2.965, 0.611, 19.844], [2.963, 2.831, 19.637], [5.011, 9.514, 15.831], [4.894, 6.233, 16.214], [5.592, 2.348, 20.136], [4.268, 4.202, 21.707], [0.103, 9.58, 20.16], [9.518, 4.207, 21.706], [3.014, 7.7, 23.292], [5.436, 5.954, 19.985], [2.537, 7.466, 18.02], [9.521, 7.699, 21.707], [3.021, 5.453, 19.697], [3.01, 0.7, 23.289], [6.789, 0.702, 21.903], [4.62, 4.046, 19.625], [0.428, 9.449, 22.187], [5.679, 5.951, 22.191], [3.797, 7.508, 19.661], [9.222, 8.162, 19.505], [9.514, 0.706, 21.704], [1.543, 4.202, 21.902], [9.554, 9.453, 23.655], [9.552, 2.454, 23.657], [7.74, 7.007, 19.111], [9.556, 5.951, 23.662], [0.37, 2.484, 20.068], [0.624, 2.725, 15.967], [3.786, 8.088, 16.463], [1.431, 4.191, 19.558], [6.793, 4.203, 21.901], [8.782, 4.62, 17.964], [0.417, 5.956, 19.417], [5.688, 9.443, 20.183], [4.264, 0.701, 21.707], [7.115, 5.951, 23.72], [4.305, 9.452, 23.664], [5.041, 7.813, 18.097], [7.668, 2.864, 17.636], [8.26, 0.702, 23.288], [2.889, 9.225, 20.085], [4.305, 5.949, 23.66], [8.264, 7.7, 23.291], [1.548, 7.701, 21.901], [3.01, 4.199, 23.291], [7.112, 2.453, 23.718], [6.795, 7.7, 21.903], [5.675, 2.452, 22.19], [7.114, 9.45, 23.717], [9.798, 0.823, 19.426], [1.744, 4.383, 17.419], [5.676, 9.45, 22.192], [2.728, 9.937, 16.75], [8.233, 3.77, 15.79], [0.425, 2.452, 22.188], [0.641, 0.38, 16.195], [8.262, 4.202, 23.29], [1.539, 0.7, 21.9], [4.546, 0.768, 16.495], [0.427, 5.952, 22.191], [8.053, 1.96, 19.386], [6.386, 6.255, 18.001], [4.27, 7.707, 21.71], [4.302, 2.451, 23.659], [7.65, 6.166, 16.364], [2.884, 2.185, 16.996], [9.495, 1.651, 17.359], [6.399, 1.313, 17.279], [0.021, 1.558, 16.493], [2.14, 6.681, 11.939], [3.358, 7.171, 11.592], [2.439, 6.883, 14.37], [4.421, 0.54, 18.55], [3.853, 7.046, 14.332], [1.747, 6.557, 13.253], [8.727, 5.074, 16.457], [10.132, 8.075, 17.764], [2.026, 3.254, 16.394], [3.289, 2.939, 12.993], [2.729, 3.807, 15.116], [4.791, 6.124, 14.881], [10.093, 5.599, 16.043], [1.579, 0.045, 17.156], [3.539, 2.884, 14.333], [1.328, 6.311, 10.927], [5.47, 5.264, 14.1]]}, "run_times": ["melt and quench of 2 cells with the learned potential PET-MAD, 64 runs (166 atoms): 1,981 to 5,864 s each on 4 vCPUs (AMD EPYC, Intel Xeon).", "r²SCAN relaxation, 127 runs (166 atoms): 99 to 917 s each on 16 vCPUs (AMD EPYC, Intel Xeon).", "HSE06 single point, 4 runs (166 atoms): 399 to 1,049 s each on 16 vCPUs (AMD EPYC, Intel Xeon)."]}